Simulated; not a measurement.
{"title": "Dissociative adsorption, on Mo(110), with half a layer of O in threefold hollows (2×1): AlMe₃ monomer dissociates at its bond to Me", "sort": "dissociative adsorption", "process": "Steps of this sort occur in chemical vapour and atomic layer deposition. These molecules and this surface are one of many combinations that were calculated for comparison, and need not be a working process.", "equation": "AlMe₃ → AlMe₂* + Me*", "notation": "A star marks what is bound to the surface. Me is methyl. AlMe₃ arrives as a monomer. Such compounds can form dimers or chains, and the energies leave out what it takes to part those.", "surface": "Mo(110), with half a layer of O in threefold hollows (2×1)", "molecules": ["AlMe₃, trimethylaluminium (TMA)"], "series": [{"series": "on several surfaces: AlMe₃ monomer dissociates at its bond to Me", "what_changes": "the surface", "here": "Mo(110), with half a layer of O in threefold hollows (2×1)"}, {"series": "on Mo(110), with half a layer of O in threefold hollows (2×1): MMe₃ dissociates at its bond to Me", "what_changes": "the central atom M", "here": "Al (monomer)"}], "method": {"slab": "The slab was cut from the bulk crystal, with 4 atomic layers. The lowest 2 are held at the bulk's places. The cell has r²SCAN+rVV10's own lattice constants. The pattern of O is borrowed from W(110). For this record DFT relaxed all but the 32 held atoms of the slab's 72 (Mo₆₄O₈), in a periodic cell of 10.89 by 10.89 Å at 109° (1.12 nm²) that is 25 Å high.", "dft": "Plane-wave PAW DFT in our DFT code, with a cutoff of 540 eV (around which the plane waves fade out), a 3×3 mesh of k-points centred on Γ, Gaussian smearing of 0.2 eV and a dipole correction. Each gas is one molecule in a box, at the same cutoff. Structures were converged on r²SCAN+rVV10's own forces, to 0.03 eV/Å unless a doubt says otherwise, by our optimiser, in which a learned potential only chooses the next point. Each energy is then a single point with a search for lower electronic states, magnetic ones included. The values in rev-vdW-DF2 and RPBE are such single points on r²SCAN+rVV10's structures, and not those methods' own minima or saddles. RPBE has no dispersion term, so can put a state that dispersion binds, as it does a large adsorbed molecule, far too high.", "search": "Paths were searched with the potential PET-MAD (PET-MAD-S 1.6, learned from r²SCAN without spin), with D3(BJ) added. From 16 choices of reacting atoms it relaxed 220 poses with the bonds half made, tried to climb from 33 of them to saddles, and drove the bonds from 20 other starts, and found 13 paths, repeats included. The choices were of these sorts: with the molecule's Al brought to an O atom bonded to three Mo, and its C to a Mo atom bonded to ten Mo and one O; with the molecule's Al brought to an O atom bonded to three Mo, and its C to a Mo atom bonded to ten Mo and two O; over one Mo atom; with the molecule's Al brought to a Mo atom bonded to ten Mo and one O, and its C to a Mo atom bonded to ten Mo and one O; with the molecule's Al brought to a Mo atom bonded to ten Mo and two O, and its C to a Mo atom bonded to ten Mo and one O; with the molecule's Al brought to a Mo atom bonded to ten Mo and one O, and its C to a Mo atom bonded to ten Mo and two O. A second learned potential made 162 further searches for saddles and relaxed 200 poses of the adsorbed gas. The path that is given began as the second potential's proposal. One of the lowest paths was then tried in DFT. A lower path, or another reaction altogether, may exist. Any barrier between the gas and the path's start wasn't searched for in DFT.", "zero_point_terms": "They are harmonic, from the vibrations of 17 atoms at and around the reacting bonds, with all the others held. Each is for r²SCAN+rVV10's own states, and needn't suit a method whose value is between others."}, "known_errors": ["This sort of step missed our check against measurements. Against 10 barriers from the gas to the dissociation of H₂, CH₄ and NH₃ on elemental metals, derived from experiments, r²SCAN+rVV10 was off by 0.34 eV on average (55% of their mean size), and too low in 9. Of 24 differences over 0.3 eV between those cases, r²SCAN+rVV10 had the right sign in 24, and was off by 0.26 eV (35%) on average. Most of the references are for a rigid face, where ours relaxes. That of H₂ on Ru is on the way in from the gas, where ours is a later saddle. No precursor was checked.", "In 97 random steps of this kind, searched with one potential, a second search with twice the tries found a path more than 0.1 eV lower, or one with no barrier, in 16, where barriers averaged 0.9 eV. Three slower ones hadn't ended, and neither search can find a mechanism that wasn't among its routes.", "On our structures, mostly of non-metals, VASP's single points repeated 133 of r²SCAN+rVV10's barriers to 0.008 eV on average (1% of their mean size), and 159 reaction energies to 0.012 eV (1%). A finer k-mesh moved such values by under 0.01 eV on average (under 1%), and by 0.17 eV at most.", "Energies are electronic ones, extrapolated to no smearing, with no zero-point, thermal or entropy terms and no spin–orbit coupling. They hold for this slab and coverage, and the slab's size wasn't varied for this case."], "reacting_bonds": {"site_and_mechanism": "with the molecule's Al brought to an O atom bonded to three Mo, and its C to a Mo atom bonded to ten Mo and two O", "bonds_to_break": ["Al73–C74"], "pairs_that_the_search_drew_together": ["Al73–O65", "C74–Mo54"]}, "outcome": "No barrier was found along this path. DFT followed it downhill to the reacted state. It starts 0.42 eV below the reactants apart, with the gas's nearest atom 3.0 Å from one of the surface's. The gas can also stay whole, as the adsorbed complex, and the barrier from that is unknown.", "values": [{"quantity": "barrier from the path's start to its end", "definition": "No saddle was found, in r²SCAN+rVV10. The other methods didn't test that.", "eV": {"r²SCAN+rVV10": 0.0}}, {"quantity": "adsorption energy", "definition": "The energy of the adsorbed complex less that of the reactants apart. It's negative where the gas binds, before it reacts. Only places near the reacting sites were searched.", "eV": {"r²SCAN+rVV10": -1.52, "rev-vdW-DF2": -1.25, "RPBE": 0.02}, "agreement": "The slab's 2 methods with dispersion agree on the sign, and span 0.27 eV, or 18% of r²SCAN+rVV10's value.", "zero_point_term_to_add_eV": {"r²SCAN+rVV10": 0.04}}, {"quantity": "reaction energy", "definition": "The energy of the path's end less that of the reactants apart. It's negative where the step releases energy. The product is the minimum in which this path ends, and may not be the lowest.", "eV": {"r²SCAN+rVV10": -2.71, "rev-vdW-DF2": -2.36, "RPBE": -0.94}, "agreement": "The slab's 2 methods with dispersion agree on the sign, and span 0.35 eV, or 13% of r²SCAN+rVV10's value. RPBE, without dispersion, has the same sign as r²SCAN+rVV10.", "zero_point_term_to_add_eV": {"r²SCAN+rVV10": 0.06}}], "notes": ["A separate search over sites and conformers found no product of this equation alone that lies more than 0.05 eV below this path's."], "states": {"about": "All of these are r²SCAN+rVV10's, unless a key names another method. An atom's number is its place in the cell, and a bonded neighbour is any atom within about 1.3 times the sum of the covalent radii, which at a saddle can be a mere contact. Energies count from the surface before the step, with any arriving gas far away. Where a molecule has no bound empty level, its LUMO is a state of its box. A d band's centre is taken from 10 eV below the Fermi level to 5 eV above. The dipole is the whole cell's, and is positive where its positive end is on top.", "in_order": [{"state": "the surface before the step", "is": "a minimum", "bonded_neighbours_Å": {"Mo54": "O65 2.04, O66 2.05, 10 Mo at 2.60 to 3.17", "O65": "Mo49 2.02, Mo54 2.04, Mo53 2.05"}, "bader_charges_e": {"Mo54": 0.62, "O65": -1.09}, "work_function_eV": 5.17, "d_band_centres_from_the_fermi_level_eV": {"Mo54": -0.45}, "dipole_e_Å": -0.25}, {"state": "the arriving gas", "is": "a molecule of AlC₃H₉", "lengths_Å": {"Al73–C74": 1.95}, "bonded_neighbours_Å": {"Al73": "C74 1.95, C78 1.95, C82 1.95", "C74": "H77 1.09, H76 1.09, H75 1.10, Al73 1.95"}, "bader_charges_e": {"Al73": 2.35, "C74": -0.75}, "homo_lumo_gap_eV": {"r²SCAN+rVV10": 5.74}}, {"state": "the adsorbed complex", "is": "a minimum off the path, the lowest that was found with the gas whole, which may lie at another site", "energy_eV": -1.52, "lengths_Å": {"Al73–C74": 1.95, "Al73–O65": 1.85, "C82–Mo50": 2.34}, "bonded_neighbours_Å": {"Mo50": "O66 2.14, H85 2.17, C82 2.34, 10 Mo at 2.61 to 3.30, Al73 3.30", "O65": "Al73 1.85, Mo53 2.09, Mo54 2.12, Mo49 2.16", "Al73": "O65 1.85, C74 1.95, C78 1.97, C82 2.17, Mo49 3.18, Mo50 3.30", "C74": "H76 1.09, H75 1.09, H77 1.10, Al73 1.95", "C82": "H83 1.09, H84 1.10, H85 1.12, Al73 2.17, Mo50 2.34"}, "bader_charges_e": {"Mo50": 0.55, "O65": -1.36, "Al73": 2.42, "C74": -0.73, "C82": -0.7, "sum over the atoms from the gas": 0.26}, "work_function_eV": 4.97, "dipole_e_Å": -0.12, "other_bonds_since_the_reactants": "Mo49–Al73, Mo50–Al73, Mo50–C82 and Mo50–H85 formed"}, {"state": "the path's start", "is": "no minimum, but the point from which DFT's free relaxation began, as the potential's search placed it", "energy_eV": -0.42, "lengths_Å": {"Al73–C74": 1.96, "Al73–O65": 3.51, "C74–Mo54": 4.14}}, {"state": "the path's end", "is": "a minimum", "energy_eV": -2.71, "lengths_Å": {"Al73–C74": 4.23, "Al73–O65": 1.88, "C74–Mo54": 2.43}, "bonded_neighbours_Å": {"Mo54": "O66 2.05, O65 2.20, C74 2.43, 10 Mo at 2.61 to 3.20", "O65": "Al73 1.88, Mo53 2.09, Mo49 2.14, Mo54 2.20", "Al73": "O65 1.88, O68 1.88, C78 1.95, C82 1.96, Mo53 2.95, Mo49 3.32", "C74": "H75 1.10, H76 1.10, H77 1.11, Mo58 2.28, Mo54 2.43, Mo59 2.66"}, "bader_charges_e": {"Mo54": 0.7, "O65": -1.35, "Al73": 2.45, "C74": -0.51, "sum over the atoms from the gas": 0.5}, "work_function_eV": 4.79, "dipole_e_Å": -0.01, "other_bonds_since_the_reactants": "Mo49–Al73, Mo53–Al73, Mo58–C74, Mo59–C74 and O68–Al73 formed"}]}, "structures": {"about": "Positions in Å of the reacting groups and the atoms that hold them, with the vacuum along +z. The slab is periodic in its plane, so two bonded atoms may be printed a cell apart. The minima and saddles are r²SCAN+rVV10's.", "the path's start": "Mo49 3.52 5.21 12.64; Mo53 6.37 5.11 12.71; Mo54 5.46 7.67 12.71; Mo58 8.06 7.78 12.64; Mo59 7.15 10.34 12.64; O65 4.93 6.05 13.83; O68 5.84 3.48 13.81; Al73 4.48 6.84 17.22; C74 6.07 7.90 16.80; H75 6.53 8.27 17.72; H76 5.82 8.79 16.21; H77 6.85 7.35 16.26; C78 4.49 4.88 17.22; H79 5.38 4.44 16.77; H80 3.62 4.47 16.71; H81 4.43 4.52 18.25; C82 2.89 7.74 17.93; H83 2.84 7.54 19.01; H84 2.89 8.82 17.81; H85 1.96 7.35 17.52", "the path's end": "Mo49 3.51 5.26 12.58; Mo53 6.37 5.13 12.64; Mo54 5.46 7.68 12.76; Mo58 8.07 7.73 12.71; Mo59 7.12 10.32 12.67; O65 4.98 5.91 13.99; O68 5.86 3.51 13.94; Al73 5.26 4.63 15.33; C74 6.92 8.44 14.55; H75 7.66 7.85 15.11; H76 5.95 8.15 14.96; H77 7.07 9.48 14.87; C78 6.77 5.15 16.44; H79 7.69 5.34 15.88; H80 7.01 4.37 17.17; H81 6.56 6.05 17.02; C82 3.57 3.94 16.04; H83 3.59 3.95 17.13; H84 2.69 4.52 15.73; H85 3.37 2.91 15.74"}, "run_times": ["search for the step's paths with the learned potential PET-MAD and D3(BJ) (85 atoms): 3,001 s on 16 vCPUs (AMD EPYC).", "first guesses at the step's saddles with the learned potential PET-MAD and D3(BJ) (85 atoms): 245 s on 16 vCPUs (AMD EPYC).", "searches for saddles and their ends with a learned potential, and not DFT, 3 runs (85 atoms): 11 to 375 s each on one shared H100.", "turning groups about their bonds, with no energies: 2 s on 4 vCPUs (AMD EPYC).", "relaxations with a learned potential, and not DFT, 2 runs (85 atoms): 50 to 66 s each on one shared H100.", "checks of the proposed structures with the learned potential PET-MAD and D3(BJ), 2 runs (85 atoms): 18 to 61 s each on 8 vCPUs (AMD EPYC).", "r²SCAN+rVV10 relaxation in our DFT code, with the learned potential PET-MAD choosing the steps, 9 runs (72 to 85 atoms): 118 to 601 s each on 16 vCPUs (AMD EPYC, AMD EPYC 9755, Intel Xeon).", "r²SCAN+rVV10 single point in our DFT code, with a search for lower electronic states, 11 runs (72 to 85 atoms): 637 to 5,462 s each on 16 vCPUs (AMD EPYC, Intel Xeon).", "r²SCAN+rVV10 relaxation of a molecule in our DFT code, with the learned potential PET-MAD choosing the steps (13 atoms): 27 s on 8 vCPUs (AMD EPYC).", "r²SCAN+rVV10 single point of a molecule in our DFT code, with a search for lower electronic states (13 atoms): 34 s on 8 vCPUs (AMD EPYC).", "r²SCAN+rVV10 search for saddles and their ends in our DFT code, with the learned potential PET-MAD choosing the steps (85 atoms): 3,635 s on 16 vCPUs (AMD EPYC 9755).", "search for the lowest product with the learned potential PET-MAD and D3(BJ) (85 atoms): 499 s on 16 vCPUs (AMD EPYC).", "rev-vdW-DF2 single point of a molecule in our DFT code, with a search for lower electronic states (13 atoms): 18 s on 8 vCPUs (AMD EPYC).", "RPBE single point of a molecule in our DFT code, with a search for lower electronic states (13 atoms): 9 s on 8 vCPUs (AMD EPYC).", "rev-vdW-DF2 single point in our DFT code, with a search for lower electronic states (72 atoms): 614 s on 16 vCPUs (Intel Xeon).", "RPBE single point in our DFT code, with a search for lower electronic states (72 atoms): 341 s on 16 vCPUs (AMD EPYC).", "rev-vdW-DF2 single points on 2 structures in our DFT code, with a search for lower electronic states (85 atoms): 895 s on 16 vCPUs (AMD EPYC).", "RPBE single points on 2 structures in our DFT code, with a search for lower electronic states (85 atoms): 655 s on 16 vCPUs (AMD EPYC).", "r²SCAN+rVV10 force constants by finite differences in our DFT code, 3 runs (72 to 85 atoms): 729 to 7,418 s each on 16 vCPUs (AMD EPYC, Intel Xeon).", "r²SCAN+rVV10 force constants by finite differences in our DFT code (13 atoms): 294 s on 8 vCPUs (AMD EPYC)."]}